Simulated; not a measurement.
{"formula": "V2Pd8Ge", "space_group": "Immm", "property": "altermagnetism and spin splitting", "method": {"name": "r²SCAN", "program": "dft", "known_error": "Its classing of a given order agreed with a second analysis for all 137 antiferromagnets in our tests, so it is as sure as the calculated order and structure."}, "notes": ["In the calculated order, spins are opposed in all of the V–V pairs at 3.91 Å and in none at 4.42 Å. The real crystal's pattern can be another.", "The remaining notes are on the crystal's structure and ground state.", "r²SCAN can give a metal moments that are too large, or that the real one lacks, and can choose the wrong order."], "values": {"is_altermagnet": false, "largest_spin_moment_within_a_sphere_μB": 1.68}, "structure": {"cell": {"a": 4.419, "b": 5.637, "c": 13.328}, "sites": [["V", "4i", 0, 0, 0.1911], ["Pd", "4g", 0, 0.2416, 0], ["Pd", "4j", 0.5, 0, 0.3156], ["Pd", "8l", 0, 0.2643, 0.3606], ["Ge", "2c", 0.5, 0.5, 0]], "relaxed_in": "r²SCAN", "starting_structure": "a calculated one from the Alexandria database"}, "ground_state": {"method": "r²SCAN", "program": "dft", "energy_above_hull_meV_per_atom": 62, "magnetic_order": "antiferromagnetic"}, "notes_on_the_results": {"notes": ["It isn't an altermagnet, since a translation takes one spin's atoms to the other's, which makes the two spins' bands the same at every k-point. None of the orders that were searched is one."]}}